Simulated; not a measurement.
{"formula": "Fe2IrGe", "space_group": "F-43m", "property": "orbital make-up of the electronic states", "method": {"name": "r²SCAN, with Löwdin's projections of the states", "program": "our DFT code", "known_error": "In our tests on 61 crystals, our DFT code and VASP agreed within 0.05 eV on a centre and 1 point on a share nine times in ten, but another choice of orbitals often changes a share by 10 to 60% of itself, and typically moves a centre by 0.1 eV, or by 0.3 for an early metal's d and 0.7 for a metal's p."}, "notes": ["Our DFT code projects the states on free atoms' orbitals, made orthogonal by Löwdin's method, and our own script averages over energy, so counts and shares are approximate.", "A shell's centre is the mean energy of the middle 80% of its filled states, over all its element's atoms, and its marks are the means around their 10% and 90% points. Its count includes its share of the bonds, so a formally empty shell has one too.", "Energies are from the Fermi level, and states are counted down to −12 eV, or −17 for Ge 4s and Ge 4p. A shell may have gaps between its marks, so its centre is a mean and needn't be a level. Weight in a distant band can pull a mark far out, and the centre too.", "Densities of states are of both spins, and are converged to about 5%, except beside narrow peaks and in dips. Those at the Fermi level are averaged over about 0.1 eV, so beside a steep edge they take in its tail.", "The rest of the states lies in shells that aren't named, such as most elements' outer s, or in no orbital, as between the atoms. Most metals' empty p shells aren't projected on, so their neighbours' counts and shares take in part of that weight.", "These states are calculated without spin–orbit coupling, which would split Ir 5d.", "The remaining notes are on the crystal's structure and ground state.", "r²SCAN puts the magnetic metals Cr, Fe and Co too low in energy beside many of their compounds, so one that has been made can seem unstable, most of all where that element is among its competing phases.", "r²SCAN can give a metal moments that are too large, or that the real one lacks, and can choose the wrong order."], "values": {"filled_shells": {"Fe 3d": {"electrons_per_atom": 6.8, "centre_eV": -2.84, "lower_mark_eV": -5.2, "upper_mark_eV": -0.8}, "Ir 5d": {"electrons_per_atom": 8.2, "centre_eV": -3.75, "lower_mark_eV": -6.2, "upper_mark_eV": -1.2}, "Ge 4s": {"electrons_per_atom": 1.4, "centre_eV": -10.54, "lower_mark_eV": -11.9, "upper_mark_eV": -5.1}, "Ge 4p": {"electrons_per_atom": 3.1, "centre_eV": -5.18, "lower_mark_eV": -7.5, "upper_mark_eV": -1.8}}, "states_at_the_fermi_level_per_eV_per_atom": 0.54, "mean_states_per_eV_per_atom_in_ranges_from_the_fermi_level": {"−1.5 to 0 eV": 0.79, "−0.3 to 0 eV": 0.55, "0 to 0.3 eV": 0.41, "0 to 1.5 eV": 0.69}, "shares_at_the_fermi_level_percent": {"Fe 3d": 55, "Ir 5d": 26, "Ge 4p": 9, "Ge 4s": 1, "the rest": 9}, "states_at_the_fermi_level_per_eV_per_atom_of_its_element": {"Fe 3d": 0.59, "Ir 5d": 0.56, "Ge 4s": 0.028, "Ge 4p": 0.2}}, "structure": {"cell": {"a": 5.914}, "sites": [["Fe", "4a", 0, 0, 0], ["Fe", "4c", 0.25, 0.25, 0.25], ["Ir", "4b", 0.5, 0.5, 0.5], ["Ge", "4d", 0.75, 0.75, 0.75]], "relaxed_in": "r²SCAN", "starting_structure": "a calculated one from the Open Quantum Materials Database"}, "ground_state": {"method": "r²SCAN", "program": "our DFT code", "energy_above_hull_meV_per_atom": 63, "magnetic_order": "ferromagnetic"}, "notes_on_the_results": {"notes": ["Within 1.5 eV of the Fermi level the density of states, per eV and atom and averaged over about 0.1 eV, is highest (1.35) at +1.40 eV. Within 1.5 eV of the Fermi level it is lowest (0.23) at +0.40 eV."]}, "run_times": {"this_property": ["Our DFT code, r²SCAN single point with density of states (4 atoms, 10×10×10 k-mesh, 19×19×19 k-mesh for the density of states, spin-polarised): 52 s on 4 vCPUs (AMD EPYC)."]}}